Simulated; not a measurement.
{"formula": "Ca2InBi5", "space_group": "Cmmm", "property": "relaxed structure and formation energy", "method": {"name": "r²SCAN+rVV10", "program": "our DFT code"}, "notes": ["A learned potential took the relaxation's first steps, and DFT finished it. No distortion of lower symmetry was looked for, except any that an order of spins or orbitals brings, so the crystal may be unstable against one.", "The hull is built from a list of measured and predicted phases of these elements, in the same method. Most of those were relaxed by a learned potential and then loosely by DFT, which in a few left the potential's cell as it was.", "Without spin–orbit coupling, which lowers free atoms of Tl, Pb, Bi and Po, the cohesive energy is too high.", "The states at the Fermi level are averaged over about 0.1 eV.", "A label such as Bi1 counts that element's sites, in the structure's order.", "The formation energy is relative to fcc Ca, fcc In and rhombohedral Bi.", "Our list of phases has no other structure of this formula, so none was compared."], "values": {"formation_energy_eV_per_atom": -0.427, "energy_above_hull_meV_per_atom": 83, "cohesive_energy_eV_per_atom": 2.9, "band_gap_eV": 0.0, "states_at_fermi_level_per_eV_per_atom": 0.56, "unenhanced_sommerfeld_coefficient_mJ_per_K2_per_mol_of_atoms": 1.33, "density_g_per_cm3": 8.75, "volume_Å3_per_atom": 29.41, "magnetic_order": "none", "formation_energy_with_spin_orbit_eV_per_atom": -0.437, "band_gap_with_spin_orbit_eV": 0.0, "states_at_fermi_level_with_spin_orbit_per_eV_per_atom": 0.57, "dimensions_of_bonding": 3, "is_polar": false, "nearest_neighbours_Å": {"In–Bi": 3.3, "Ca–Bi": 3.4, "Bi–Bi": 3.44}, "neighbours": {"Ca": "10 Bi at 3.40 to 3.48 Å and 2 In at 3.66 Å [cuboctahedron]", "In": "8 Bi (4 at 3.30 and 4 at 3.44 Å) and 4 Ca at 3.66 Å", "Bi1": "8 Bi (4 at 3.44 and 4 at 3.50 Å) and 4 Ca at 3.48 Å", "Bi2": "4 Ca at 3.40 Å, 6 Bi (2 at 3.44 and 4 at 3.57 Å) and 2 In at 3.44 Å [cuboctahedron]", "Bi3": "2 In at 3.30 Å, 4 Ca (2 at 3.44 and 2 at 3.45 Å) and 6 Bi (2 at 3.50 and 4 at 3.57 Å) [cuboctahedron]"}, "lowest_mixture_of_other_formulas": [{"formula": "Ca5In2Bi6", "space_group": "Pbam", "share_of_atoms": 0.65, "formation_energy_eV_per_atom": -0.781, "structure_is_by_analogy": true}, {"formula": "Bi", "share_of_atoms": 0.3}, {"formula": "InBi", "space_group": "F-43m", "share_of_atoms": 0.05, "formation_energy_eV_per_atom": -0.04, "structure_is_from": "the Materials Project"}], "energy_above_that_mixture_meV_per_atom": 83}, "structure": {"cell": {"a": 10.222, "b": 9.231, "c": 4.987}, "sites": [["Ca", "4g", 0.2377, 0, 0], ["In", "2c", 0.5, 0, 0.5], ["Bi", "2d", 0, 0, 0.5], ["Bi", "4f", 0.25, 0.25, 0.5], ["Bi", "4i", 0, 0.2657, 0]], "relaxed_in": "r²SCAN+rVV10", "before_relaxation": {"source": "a calculated one from the Alexandria database", "space_group": "Cmmm", "cell": {"a": 9.711, "b": 9.986, "c": 5.052}, "sites": [["Ca", "4g", 0.2377, 0, 0], ["In", "2c", 0.5, 0, 0.5], ["Bi", "2d", 0, 0, 0.5], ["Bi", "4f", 0.25, 0.25, 0.5], ["Bi", "4i", 0, 0.2639, 0]]}}, "notes_on_the_results": {"notes": ["The values with spin–orbit coupling rest on a further run, with no atom moved. All the others leave it out. In our tests on six compounds, our DFT code and VASP differed by 0.01 eV per atom on average in the coupling's effect on the formation energy. The coupling's change in the states at the Fermi level is only rough, above all near a band's edge, since its tetrahedra aren't corrected for the bands' curvature.", "The InBi in the mixture lies 13 meV per atom below a measured form, which is in space group P4/nmm (COD 9008957).", "No moments survive from a start with parallel spins."], "on_the_method": {"known_error": "On compounds with a large volume per atom in our tests, it missed measured formation enthalpies by 0.06 eV per atom and volumes by 1.7% on average. Its competing phases and elements may have used any of our builds. Put on one zero, their energies agreed within 0.13 meV per atom in nine of ten, but about one magnetic run in fifty ended in another state."}}, "run_times": {"relaxation_and_ground_state": ["The learned potential PET-MAD, first guess at the structure, which DFT may not use (8 atoms): 13 s on 4 vCPUs (AMD EPYC).", "Our DFT code, r²SCAN+rVV10 single point, 4 runs (8 atoms): from 10 s (128 k-points, light settings) to 18 s (128 k-points, spin-polarised, light settings) on 4 vCPUs, summing to 56 s.", "Our DFT code, r²SCAN+rVV10 relaxation, 2 runs (8 atoms): 10 s (160 k-points, 4 steps) and 20 s (360 k-points, 6 steps) on 16 vCPUs (AMD EPYC).", "Our DFT code, r²SCAN+rVV10 single point with band energies (8 atoms, 200 k-points, bands at 171 k-points): 9 s on 16 vCPUs (AMD EPYC).", "Our DFT code, r²SCAN+rVV10 single point with density of states (8 atoms, 90 k-points, 720-point k-mesh for the density of states): 10 s on 16 vCPUs (AMD EPYC).", "Our DFT code, r²SCAN+rVV10+SOC single point with density of states (8 atoms, 90 k-points, 720-point k-mesh for the density of states): 28 s on 16 vCPUs (AMD EPYC).", "Together these used 25 vCPU-minutes."]}}